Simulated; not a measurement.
{"formula": "Mg2Sn2AsP3", "space_group": "C2", "property": "large polarons", "method": {"name": "r²SCAN+rVV10, by Fröhlich's model and Feynman's solution of it, from the band masses, the Born charges and the vibrations at Γ, with the response to a field in r²SCAN", "program": "dft", "known_error": "In our tests on six simple semiconductors and halides, the electrons' coupling lay within 20% of the value that follows from measurements in five (listed by Devreese, arXiv:cond-mat/0004497) and was half of it in CuCl (whose measured phonon we took from memory), and holes, edges of d or f bands and compounds of Pb, Bi or Po weren't tested."}, "notes": ["Spin–orbit coupling is left out. Where an edge is made of the levels of Sn or As, other than s levels, it can change that carrier's mass severalfold, and the other values change with the mass.", "Masses are in electron masses, at the polar phonons' energy from each band edge, and α is the Fröhlich coupling. The model leaves out short-range forces, which can trap a carrier whatever its α.", "The remaining notes are on the crystal's structure and ground state.", "The gap in r²SCAN+rVV10 is typically 20 to 30% too narrow, by our tests."], "values": {"electron_frohlich_coupling": 0.192, "electron_polaron_binding_meV": 7.9, "electron_polaron_mass_m_e": 0.16, "hole_frohlich_coupling": 0.346, "hole_polaron_binding_meV": 14, "hole_polaron_mass_m_e": 0.53, "mean_longitudinal_polar_phonon_meV": 41}, "structure": {"cell": {"a": 12.981, "b": 5.911, "c": 5.949, "beta": 117.08}, "sites": [["Mg", "4c", 0.129, 0, 0.871], ["Sn", "4c", 0.1257, 0.4899, 0.3791], ["As", "2a", 0, 0.7481, 0], ["P", "2b", 0, 0.2456, 0.5], ["P", "4c", 0.2496, 0.2421, 0.2555]], "relaxed_in": "r²SCAN+rVV10", "starting_structure": "a calculated one from the Open Quantum Materials Database"}, "ground_state": {"method": "r²SCAN+rVV10", "program": "dft", "energy_above_hull_meV_per_atom": 2, "magnetic_order": "none"}, "notes_on_the_results": {"notes": ["ε∞ is 8.45 and ε₀ is 10.9, and 1/ε∞ − 1/ε₀, as a mean over directions, is 0.0268. The longitudinal polar modes that screen most lie between 28 and 48 meV.", "Electrons, at Γ: the conductivity mass is 0.16, and α uses ⟨√m⟩² = 0.15. Summed over the polar modes, α is 0.19, and with a mean phonon of 41 meV the length √(ħ/2mω) is 24.7 Å. The polaron is bound by 7.9 meV, and its mass is 0.16.", "Holes, at Γ: the conductivity mass is 0.49, and α uses ⟨√m⟩² = 0.49. Summed over the polar modes, α is 0.35, and with a mean phonon of 41 meV the length √(ħ/2mω) is 13.7 Å. The polaron is bound by 14.4 meV, and its mass is 0.53. With the band's anisotropy, the coupling adds to the polaron's mass, to first order, as α = 0.41 would in a round band. By direction and band, the masses run from about 0.14 to 1.2 or more, so one mass stands for them only roughly.", "Each band within 0.12 eV of an edge is calculated out to 0.4 Å⁻¹ from it, and interpolated smoothly between the calculated directions. The conductivity mass is from the carriers' mean squared speed in those bands, by Boltzmann's weights. Their kT is set to two fifths of the phonons' energy, so that a parabolic band's current would be carried at that energy.", "For the coupling and the range of masses, a band is taken as a parabola in each direction, which understates α and the polaron's mass where it flattens further out. Where it doesn't reach the phonons' energy, the parabola is fitted where it comes nearest to that, and is rough. In the coupling, a split-off band counts by its Boltzmann factor at 300 K, or is left out if it's over 0.04 eV away and flat in some direction. A polaron's mass is the conductivity mass times the factor that Feynman's whole solution gives for the ellipsoid that best fits its band."]}, "run_times": {"this_property": ["r²SCAN+rVV10 finite-difference Γ-point phonons with their ground state (8 atoms, 75 k-points): 66 s on 16 vCPUs (AMD EPYC).", "r²SCAN DFPT permittivity and Born charges with their ground state (8 atoms, 75 k-points, 7×7×7 k-mesh for the density and further k-points of its own for the field's response): 63 s on 16 vCPUs (AMD EPYC).", "r²SCAN+rVV10 single point with band energies (8 atoms, 48 k-points, bands at 98 k-points): 10 s on 16 vCPUs (AMD EPYC).", "r²SCAN+rVV10 single point with band energies (8 atoms, 48 k-points, bands at 8 k-points): 7 s on 4 vCPUs (AMD EPYC).", "Together these used 38 vCPU-minutes."]}}